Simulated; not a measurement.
{"formula": "Ba2MgWO6", "space_group": "Fm-3m", "property": "a calculation that gave no result", "of": "the paramagnet's gap, local moments and mass enhancement, from its d electrons' repulsion", "method": {"name": "DFT+DMFT, starting from the crystal as relaxed in r²SCAN", "program": "Quantum ESPRESSO 7.5", "settings": {"double_counting": "following", "kelvin": 600, "anion_u": true}, "in_general": "Dynamical mean-field theory solves open d shells' density–density repulsion by quantum Monte Carlo, without magnetic order, spin–orbit coupling or correlations between atoms. It starts from DFT, with a fixed U lowering anions' p levels. U is from linear response (±0.5 eV), and J 70% of the atom's. Gaps are mostly within 1 eV of measurement (Fe₂O₃'s is nearly doubled), γ within about threefold. Some Mott insulators stay metallic. Its bands are r²SCAN's, or PBEsol's if that loop fails, lets a d count run away or loses a high spin. In our tests its gaps on r²SCAN's and PBEsol's bands differed by up to about 0.8 eV, either way. On r²SCAN's its γ was lower in 9 of 10 metals, typically by 15%, and so further below measurement in 8. On r²SCAN's bands over a third of the high-spin oxides of Mn, Fe and Co didn't settle, and so got no values. On PBEsol's, the fluoride MnF₂'s gap is 2 to 4 eV too narrow. Quantum ESPRESSO gives the bands and U. TRIQS gives the orbitals and lattice sums, and w2dynamics the Monte Carlo, which TRIQS repeats. Our own scripts run the loop, fit the self-energy, and derive gaps, masses and γ."}, "notes": ["Its times may leave out other runs that it had begun."], "structure": {"cell": {"a": 8.113}, "sites": [["Ba", "8c", 0.25, 0.25, 0.25], ["Mg", "4a", 0, 0, 0], ["W", "4b", 0.5, 0.5, 0.5], ["O", "24e", 0.262, 0, 0]], "relaxed_in": "r²SCAN", "starting_structure": "a measured one from the Crystallography Open Database"}, "notes_on_the_results": {"notes": ["In PBEsol without spin, the d shell of W has under 0.25 states in the nearest 1.5 eV of the filled bands or of the empty ones. That is this method's cut-off, so it finds no open shell to correlate."]}, "run_times": {"this_calculation": ["Quantum ESPRESSO, PBEsol ground state with its orbital projections (10 atoms): 15 s on 16 vCPUs (AMD EPYC)."]}}